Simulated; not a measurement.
{"formula": "Rb2CaZnAs2", "space_group": "Ibam", "property": "band gap", "method": {"name": "HSE06, without phonons or spin–orbit coupling, but for the values that name the coupling", "program": "dft", "known_error": "In our tests on 150 semiconductors to which it gave 1 to 4 eV, HSE06 missed the measured gap by 0.3 eV on average, and was up to about 1 eV too narrow in ionic ones."}, "notes": ["HSE06's band edges were sought on its k-mesh, at points where the ground state's bands lie at or near their edges, and where its own levels pointed to a narrower gap. So a place that symmetry doesn't fix is usually taken from those bands, and is only rough.", "Coordinates of k are in the reciprocal axes of the conventional cell."], "values": {"band_gap_eV": 1.53, "gap_type": "indirect", "valence_top_at": "near k = (0.46, 0, 0.03)", "conduction_bottom_at": "Γ", "least_direct_gap_eV": 1.84, "least_direct_gap_at": "Γ", "band_gap_with_spin_orbit_eV": 1.52}, "structure": {"cell": {"a": 6.725, "b": 15.548, "c": 6.814}, "sites": [["Rb", "8j", 0.2323, 0.3207, 0], ["Ca", "4a", 0, 0, 0.25], ["Zn", "4b", 0.5, 0, 0.25], ["As", "8j", 0.2196, 0.5885, 0]], "relaxed_in": "r²SCAN+rVV10", "starting_structure": "a calculated one from the Alexandria database"}, "ground_state": {"method": "r²SCAN+rVV10", "program": "dft", "energy_above_hull_meV_per_atom": 35, "band_gap_eV": 1.29, "magnetic_order": "none"}, "notes_on_the_results": {"notes": ["The gap with spin–orbit coupling is HSE06's, less the 0.01 eV that the coupling takes from the gap in r²SCAN on this structure."]}, "run_times": {"this_property": ["HSE06 single point with band energies (12 atoms, 48 k-points, bands at 4 k-points): 30 s on 16 vCPUs (Intel Xeon).", "r²SCAN single point, 2 runs (12 atoms): 21 s (32 k-points) and 24 s (120 k-points) on 4 vCPUs (Intel Xeon).", "r²SCAN single point with band energies (12 atoms, 32 k-points, bands at 61 k-points): 5 s on 16 vCPUs (AMD EPYC).", "r²SCAN single point with band energies, 2 runs (12 atoms, 32 k-points): 21 s (bands at 15 k-points) and 24 s (bands at 21 k-points) on 4 vCPUs (Intel Xeon).", "r²SCAN+SOC single point with band energies (12 atoms, 32 k-points, with a search for the band edges over many further k-points): 24 s on 16 vCPUs (Intel Xeon).", "Together these used 22 vCPU-minutes.", "Of these, the runs added for a study of the band edges with spin–orbit coupling (methods run: r²SCAN, r²SCAN+SOC) used 14 vCPU-minutes.", "A calculation may also rest on runs that weren't added for it."]}}